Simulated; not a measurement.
{"formula": "Ti3TaRh2", "space_group": "P4/mmm", "property": "relaxed structure and formation energy", "method": {"name": "r²SCAN", "program": "dft", "known_error": "On alloys and other crystals with few anions or none in our tests, it missed measured formation enthalpies by 0.05 eV per atom and volumes by 1.5% on average. Its competing phases and elements may have used any of our builds. Put on one zero, their energies agreed within 0.13 meV per atom in nine of ten, but about one magnetic run in fifty ended in another state."}, "notes": ["A learned potential took the relaxation's first steps, and DFT finished it. No distortion of lower symmetry was looked for, except any that an order of spins or orbitals brings, so the crystal may be unstable against one.", "The values with spin–orbit coupling rest on a further run, with no atom moved. All the others leave it out.", "The hull is built from a list of measured and predicted phases of these elements, in the same method. Most of those were relaxed by a learned potential and then loosely by DFT, which in a few left the potential's cell as it was.", "In our tests the cohesive energies of 22 transition metals missed by 0.4 eV per atom on average, and a compound carries its elements' errors in proportion.", "The states at the Fermi level are averaged over about 0.1 eV.", "A label such as Ti1 counts that element's sites, in the structure's order.", "The formation energy is relative to ω-Ti (lower in r²SCAN than its usual form), bcc Ta and fcc Rh.", "Our list of phases has no other structure of this formula, so none was compared."], "structure": {"cell": {"a": 3.115, "c": 9.628}, "sites": [["Ti", "1a", 0, 0, 0], ["Ti", "2g", 0, 0, 0.3206], ["Ta", "1d", 0.5, 0.5, 0.5], ["Rh", "2h", 0.5, 0.5, 0.1545]], "relaxed_in": "r²SCAN", "before_relaxation": {"source": "a calculated one from the Alexandria database", "space_group": "P4/mmm", "cell": {"a": 3.139, "c": 9.621}, "sites": [["Ti", "1a", 0, 0, 0], ["Ti", "2g", 0, 0, 0.3219], ["Ta", "1d", 0.5, 0.5, 0.5], ["Rh", "2h", 0.5, 0.5, 0.1553]]}}, "values": {"formation_energy_eV_per_atom": -0.576, "energy_above_hull_meV_per_atom": 39, "cohesive_energy_eV_per_atom": 6.06, "band_gap_eV": 0.0, "states_at_fermi_level_per_eV_per_atom": 0.67, "unenhanced_sommerfeld_coefficient_mJ_per_K2_per_mol_of_atoms": 1.59, "density_g_per_cm3": 9.43, "volume_Å3_per_atom": 15.57, "magnetic_order": "none", "formation_energy_with_spin_orbit_eV_per_atom": -0.579, "band_gap_with_spin_orbit_eV": 0.0, "states_at_fermi_level_with_spin_orbit_per_eV_per_atom": 0.68, "dimensions_of_bonding": 3, "is_polar": false, "nearest_neighbours_Å": {"Ti–Rh": 2.66, "Ti–Ta": 2.8}, "neighbours": {"Ti1": "8 Rh at 2.66 Å and 6 Ti (2 at 3.09 and 4 at 3.12 Å)", "Ti2": "4 Rh at 2.72 Å, 4 Ta at 2.80 Å and 6 Ti (1 at 3.09, 4 at 3.12 and 1 at 3.45 Å)", "Ta": "8 Ti at 2.80 Å, 4 Ta at 3.12 Å and 2 Rh at 3.33 Å", "Rh": "8 Ti (4 at 2.66 and 4 at 2.72 Å), 5 Rh (1 at 2.98 and 4 at 3.12 Å) and 1 Ta at 3.33 Å"}, "lowest_mixture_of_other_formulas": [{"formula": "Ti2Rh", "space_group": "I4/mmm", "share_of_atoms": 0.667, "formation_energy_eV_per_atom": -0.667, "structure_is_from": "the Materials Project"}, {"formula": "Ta3Rh", "space_group": "Pm-3n", "share_of_atoms": 0.222, "formation_energy_eV_per_atom": -0.364, "structure_is_by_analogy": true}, {"formula": "TiRh", "space_group": "Cmcm", "share_of_atoms": 0.111, "formation_energy_eV_per_atom": -0.814, "structure_is_by_analogy": true}], "energy_above_that_mixture_meV_per_atom": 39}, "notes_on_the_results": {"notes": ["No lower state came from starting with parallel or opposed spins."]}, "run_times": {"relaxation_and_ground_state": ["The learned potential PET-MAD, first guess at the structure, which DFT may not use (6 atoms): 10 s on 4 vCPUs (Intel Xeon).", "r²SCAN single point, 14 runs: from 6 s (6 atoms, 324 k-points, light settings) to 40 s (12 atoms, 200 k-points, spin-polarised, light settings) on 4 vCPUs (Intel Xeon), summing to 4.3 min.", "r²SCAN relaxation (6 atoms, 392 k-points, 5 steps): 22 s on 4 vCPUs (Intel Xeon).", "r²SCAN relaxation (6 atoms, 968 k-points, 4 steps): 6 s on 16 vCPUs (AMD EPYC).", "r²SCAN single point with band energies (6 atoms, 486 k-points, bands at 234 k-points): 31 s on 4 vCPUs (Intel Xeon).", "r²SCAN single point with density of states (6 atoms, 243 k-points, 1,944-point k-mesh for the density of states): 19 s on 4 vCPUs (Intel Xeon).", "r²SCAN+SOC single point with density of states (6 atoms, 243 k-points, 1,944-point k-mesh for the density of states): 11 s on 16 vCPUs (AMD EPYC).", "Together these used 27 vCPU-minutes."]}}